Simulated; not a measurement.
{"formula": "OsSi", "space_group": "P2_13", "property": "relaxed structure and ground state", "method": {"name": "rVV10", "program": "VASP 6.6.1", "in_general": "The crystal is relaxed with density functional theory in VASP, a plane-wave PAW code, using rVV10, a nonlocal van der Waals functional, with spin. DFT starts from a learned potential's guess (PET-MAD or PET-OMat) where that lies near the starting structure, and from the starting structure too where the guess goes far. A few collinear magnetic orders are tried wherever a moment survives, and the relaxation keeps the starting symmetry unless such an order lowers it. All this is at 0 K, for perfectly ordered crystals, without zero-point energy, spin–orbit coupling or a Hubbard U. VASP gives the energies, forces and stresses, and our own optimiser moves the atoms and the cell, with the stress corrected for the finite cutoff."}, "structure": {"cell": {"a": 4.83}, "sites": [["Os", "4a", 0.1277, 0.1277, 0.1277], ["Si", "4a", 0.4148, 0.4148, 0.4148]], "relaxed_in": "rVV10", "starting_structure": "a measured one from the Crystallography Open Database", "before_relaxation": {"space_group": "P2_13", "cell": {"a": 4.729}, "sites": [["Os", "4a", 0.11, 0.11, 0.11], ["Si", "4a", 0.41, 0.41, 0.41]]}}, "values": {"volume_Å3_per_atom": 14.09, "density_g_per_cm3": 12.87, "formation_energy_eV_per_atom": -0.227, "band_gap_eV": 0.5, "least_direct_gap_eV": 0.54, "magnetic_order": "none"}, "measured": ["Measured at an unlisted temperature: a = 4.729 Å (Korst et al., Journal of Physical Chemistry 61, 1541, 1957; COD 1527671). The relaxed volume is 6.5% larger. In the measured cell, the relaxed fractional coordinates put every atom within 0.15 Å of its measured place."], "notes_on_the_results": {"notes": ["Relaxed OsSi: space group P2_13, 8 atoms in the primitive cell, 14.09 Å³ per atom, 12.87 g/cm³", "Neighbours: Os has 7 Si (1 at 2.40, 3 at 2.45 and 3 at 2.82 Å) and 6 Os at 2.96 Å. Si has 7 Os (1 at 2.40, 3 at 2.45 and 3 at 2.82 Å). The shortest Si–Si distance is 3.01 Å.", "Formation energy: −0.227 eV per atom, from hcp Os (space group P6_3/mmc) and Si (space group Fd-3m).", "Magnetism: no moments survive from a start with parallel spins.", "Band gap (rVV10): 0.50 eV, indirect, from a point near k = (0.29, 0, 0) to a point near k = (0.39, 0, 0). At their nearest, the two edges' k-points lie 0.14 Å⁻¹ apart. The least direct gap is 0.54 eV, at a point near k = (0.33, 0, 0). Here k is in the reciprocal axes of the conventional cell."]}, "run_times": {"this_calculation": ["VASP, rVV10 single point, 3 runs (8 atoms): from 29 s (54 k-points, spin-polarised, light settings) to 36 s (250 k-points) on 16 vCPUs (AMD EPYC), summing to 94 s.", "The learned potential PET-OMat, finite-difference Hessian to precondition DFT's relaxation (8 atoms): 13 s on 4 vCPUs (AMD EPYC).", "VASP, rVV10 relaxation (8 atoms, 5×5×5 k-mesh, 4 steps): 61 s on 16 vCPUs (AMD EPYC).", "VASP, rVV10 single point with band energies (8 atoms, 250 k-points, bands at 93 k-points): 44 s on 16 vCPUs (AMD EPYC).", "Together these used 54 vCPU-minutes."]}}